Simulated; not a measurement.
{"formula": "InAlCr2O6", "space_group": "R3", "property": "lattice thermal conductivity", "of": {"temperature_K": 600}, "method": {"name": "the phonons' Boltzmann equation with three-phonon, four-phonon and isotope scattering but none by spins, and wave-like tunnelling between branches, on forces from r²SCAN+U", "program": "The DFT code, phono3py 4.13 and FourPhonon 1.3, with our own scripts for the force constants", "known_error": "In our test of r²SCAN near 300 K on 44 crystals that are bonded in three dimensions, it lay typically 13% above single crystals' measured values and 50% above polycrystals', and one in ten was off by a factor of 2. None of those was a metal or a magnet, or held hydrogen."}, "notes": ["In and Al are ordered here on sites with like surroundings, over which a real sample may mix them at random. The conductivity is the ordered model's. Scattering by disorder is left out, so the disordered alloy's may be several times lower, above all where it mixes unlike masses.", "The conductivity is a mean over directions, for the perfect lattice as it is at 0 K, whether or not that survives to this temperature.", "The force constants were fitted to the forces in 142 randomly displaced supercells, with Born charges found by perturbation theory with PBEsol+U, on the crystal as relaxed in that, with a U of 2.8 eV on Cr.", "The forces are those of the ferromagnetic state that was calculated, at 0 K. Heat that the spins carry is left out, and so is their scattering of phonons. That scattering would lower the lattice's part, above all where the spins are disordered. In our test at 300 K, MnF₂, MnO and MnTe, and NiO and Fe₂O₃ with a U, came out at 0.7 to 1.4 times their measured conductivities, but Cr₂O₃ at 3.4 times.", "The strongest bonds set the cubic forces' share, which says little of a loosely held atom.", "The carriers' medians are weighted by the heat that each mode carries, and that of the free path needn't be the product of the other two. These medians follow whichever modes still carry the heat, so more scattering can raise them.", "Branches are counted from the lowest at each wavevector.", "The phonons' mesh has 1,089 wavevectors, and a listed mode's share of the heat is that of all its equivalent wavevectors together. The modes nearest Γ also stand for the longer waves that the mesh misses, so their shares, and those of the lowest frequencies, depend on the mesh.", "Tunnelling between branches is in the conductivity, and is left out of the shares of the heat and of the medians.", "An element's sites are numbered in the order in which the structure lists them.", "The heat capacity and the diffusivity too are the vibrations' alone.", "Wavevectors q are in the reciprocal axes of the conventional cell.", "The remaining notes are on the crystal's structure and ground state.", "In our tests on oxides, the gap in r²SCAN with a U missed measured ones by 0.5 eV on average, and was about as often too wide as too narrow.", "r²SCAN+U can choose the wrong magnetic order, or give one to a crystal that really has none."], "structure": {"cell": {"a": 5.071, "c": 13.647}, "sites": [["In", "3a", 0, 0, 0], ["Al", "3a", 0, 0, 0.4881], ["Cr", "3a", 0, 0, 0.2864], ["Cr", "3a", 0, 0, 0.7921], ["O", "9b", 0.0179, 0.3449, 0.5491], ["O", "9b", 0.0269, 0.7285, 0.3906]], "relaxed_in": "r²SCAN+U (U = 1 eV on Cr)", "starting_structure": "a calculated one from the Alexandria database"}, "values": {"conductivity_W_per_m_K": 6.9, "conductivity_by_axis_W_per_m_K": {"a": 6.8, "b": 6.8, "c": 6.9}, "isotopically_pure_conductivity_W_per_m_K": 6.9, "conductivity_in_100_nm_grains_W_per_m_K": 4.5, "frequency_below_which_heat_is_carried_in_100_nm_grains_cm-1": {"50%": 98, "90%": 303}, "percent_of_heat_by_the_lowest_three_branches_in_100_nm_grains": 75, "lattice_thermal_diffusivity_mm2_per_s": 1.8, "isochoric_heat_capacity_MJ_per_m3_K": 3.73, "heat_carriers": {"median_free_path_nm": 43, "median_speed_km_per_s": 4.1, "median_lifetime_ps": 8.8, "percent_of_heat_capacity_that_carries_half_the_heat": 0.36}, "frequency_below_which_heat_is_carried_cm-1": {"50%": 81, "90%": 260}, "percent_of_heat_by_frequency_cm-1": {"0 to 50": 21, "50 to 100": 46, "100 to 150": 17, "150 to 200": 1, "200 to 250": 4, "250 to 300": 5, "300 to 350": 2, "over 350": 5}, "percent_of_heat_by_branch": {"1": 27, "2": 27, "3": 30, "4": 1, "5": 1, "6": 3, "7 to 30": 10}, "modes_that_carry_the_most_heat": [{"branch": 3, "at": "q = (1/11, 0, 0)", "equivalent_wavevectors": 6, "frequency_cm-1": 57, "speed_km_per_s": 8.0, "lifetime_ps": 27, "percent_of_heat": 9.9}, {"branch": 3, "at": "q = (0, 0, 1/3)", "equivalent_wavevectors": 2, "frequency_cm-1": 62, "speed_km_per_s": 7.2, "lifetime_ps": 32, "percent_of_heat": 4.4}, {"branch": 2, "at": "q = (1/11, 0, 0)", "equivalent_wavevectors": 6, "frequency_cm-1": 32, "speed_km_per_s": 4.6, "lifetime_ps": 36, "percent_of_heat": 4.3}, {"branch": 1, "at": "q = (1/11, 0, 0)", "equivalent_wavevectors": 6, "frequency_cm-1": 30, "speed_km_per_s": 4.2, "lifetime_ps": 35, "percent_of_heat": 3.6}, {"branch": 1, "at": "q = (0, 1/11, 1/3)", "equivalent_wavevectors": 6, "frequency_cm-1": 45, "speed_km_per_s": 4.1, "lifetime_ps": 35, "percent_of_heat": 3.4}, {"branch": 1, "at": "q = (1/11, 0, 1/3)", "equivalent_wavevectors": 6, "frequency_cm-1": 45, "speed_km_per_s": 4.1, "lifetime_ps": 30, "percent_of_heat": 2.9}, {"branch": 2, "at": "q = (0, 1/11, 1/3)", "equivalent_wavevectors": 6, "frequency_cm-1": 49, "speed_km_per_s": 4.5, "lifetime_ps": 23, "percent_of_heat": 2.8}, {"branch": 3, "at": "q = (1/11, 0, 1/3)", "equivalent_wavevectors": 6, "frequency_cm-1": 83, "speed_km_per_s": 7.3, "lifetime_ps": 8.8, "percent_of_heat": 2.7}], "heat_capacity_weighted_anharmonic_linewidth_percent_of_frequency": 2.1, "cubic_forces_at_classical_thermal_displacements_percent_of_harmonic": 19, "four_phonon_percent_of_heat_carrying_phonons_scattering": 5, "tunnelling_percent_of_conductivity": 7}, "ground_state": {"method": "r²SCAN+U", "program": "dft", "energy_above_hull_meV_per_atom": 54, "magnetic_order": "ferromagnetic"}, "notes_on_the_results": {"notes": ["The conductivity would be 5% higher without four-phonon scattering, and unchanged in the relaxation-time approximation.", "Our own correction for the longest sound waves, which phono3py's mesh samples poorly, gives 16% of the conductivity.", "The grains' walls are taken to scatter every phonon. The conductivity in grains includes 0.47 W/(m K) of tunnelling, which was calculated again with the walls' scattering added to the modes' widths.", "Tunnelling isn't calculated again for the mean values without four-phonon scattering and with one isotope of each element, but is held at 0.47 W/(m K).", "By the fitted force constants, the lowest optical mode at Γ is 172 cm⁻¹, moving the atoms mostly along c, with 58% of its kinetic energy on In, 23% on Cr (23% on Cr1) and 14% on O; and the lowest mode of the waves that double the cell, at q = (0, 1/2, 1), is 117 cm⁻¹, with 75% of its kinetic energy on In, 12% on Cr and 11% on O. A mode can be low because its atoms are heavy, so these shares needn't show which atom is held most loosely.", "A separate calculation of its harmonic spectrum, by frozen waves, found no imaginary mode at its own wavevectors."]}, "run_times": {"this_property": ["Drawing of randomly displaced supercells: 1 s on 4 vCPUs (AMD EPYC).", "r²SCAN+U single point, 114 runs (spin-polarised): from 9 s (30 atoms, 18 k-points) to 22 s (50 atoms, 16 k-points) on 16 vCPUs, summing to 28 min.", "r²SCAN+U single point, 32 runs (spin-polarised): from 15 s (30 atoms, 9 k-points) to 34 s (40 atoms, 2×2×2 k-mesh) on 4 vCPUs, summing to 12 min.", "PBEsol+U single point, 2 runs (10 atoms, spin-polarised): 8 s (98 k-points) and 23 s (432 k-points) on 4 vCPUs (Intel Xeon).", "PBEsol+U relaxation (10 atoms, 98 k-points, spin-polarised, 5 steps): 15 s on 4 vCPUs (AMD EPYC).", "PBEsol+U single point with band energies (10 atoms, 432 k-points, bands at 92 k-points, spin-polarised): 9 s on 16 vCPUs (AMD EPYC).", "PBEsol+U single point with band energies, 2 runs (10 atoms, 432 k-points, spin-polarised): 19 s (bands at 23 k-points) and 24 s (bands at 15 k-points) on 4 vCPUs.", "PBEsol+U DFPT permittivity and Born charges with their ground state (10 atoms, 162 k-points, further k-points of its own for the field's response, spin-polarised): 23 s on 16 vCPUs (AMD EPYC).", "phono3py and FourPhonon, phonon Boltzmann transport with three-phonon scattering and randomly sampled four-phonon processes, after a fit of force constants to given forces (10 atoms, 1,089 three-phonon q-points): 4.1 min on 16 vCPUs (AMD EPYC).", "Together these used 9.5 vCPU-hours."]}}